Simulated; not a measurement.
{"title": "Ta dissolved in AuAl₂", "series": ["Guests in AuAl₂, on the Al site", "Guests in AuAl₂, on the Au site", "Ta in intermetallic compounds, on a host atom's site"], "method": "Plane-wave PAW DFT in our DFT code, in a neutral periodic cell of the ideal crystal, of fixed size, at 0 K, with no zero-point energy or spin–orbit coupling. The learned potential PET-MAD-S 1.6 proposed starting structures, and gives none of the values. r²SCAN relaxed them with quicker settings: a 2×2×2 k-mesh, a smearing of 0.2 eV, coarser grids, larger cores for a host's late metals, and plane waves that fade out around 390 eV. r²SCAN's energies are single points at those structures, on a 6×6×6 mesh (interpolated from a coarser one) with that cutoff at 450 eV and a search for lower electronic and magnetic states, and are extrapolated from a smearing of 0.1 eV to none. PBEsol, RPBE and optB86b-vdW gave single points on the coarse mesh, with spin only where r²SCAN has moments and with those structures stretched to each one's own lattice, and take r²SCAN's correction for the mesh. Tantalum has 13 valence electrons.", "definitions": "A solution energy is that of putting one guest atom in the crystal, and is positive where that costs energy. The guest comes from body-centred cubic Ta. A removed host atom goes to a reservoir at either of two limits. Each is where the host meets that pure element (face-centred cubic Au; face-centred cubic Al) or, if that comes first, where the other element's vacancies cost nothing. Each method has its own limits, which are named as in r²SCAN. These are outer bounds, which ignore antisites, the host's other compounds and any that the guest would form. A relaxation volume is by how much the defect would swell a free crystal, from the cell's pressure. The strain energy is roughly what that swelling would take off the solution energy, and hasn't been taken off. A route's highest saddle includes the making of any vacancy, and so is its activation energy in equilibrium, along its easiest direction. Routes and sites that aren't listed aren't compared, and may be lower.", "known_errors": "These solution energies haven't been checked against measurements. In compounds, activation energies were on average 51% off the measured ones, and 9 of 10 were too high. That misses our mark for the values. In tests, a final mesh 1.6 times as dense moved 9 solution energies by 0.03 eV on average (0.9% of their size, and 0.06 eV at most). Cells of twice the size moved 15 solution energies by 0.05 eV on average (1.4% of their size, and 0.19 eV at most). VASP in our DFT code's place moved 9 solution energies by 0.01 eV on average (0.3% of their size, and 0.03 eV at most).", "doubts": ["Some of these results are doubtful; see the notes after them."], "host": {"name": "AuAl₂", "structure": "fluorite", "space_group": "Fm-3m (225)", "r²SCAN lattice constants, Å": [6.012, 6.012, 6.012], "r²SCAN bulk modulus, GPa": 118, "supercell": "96 sites, at least 12.02 Å from their images", "formation energy, eV per atom": {"r²SCAN": -0.48, "PBEsol": -0.45, "RPBE": -0.42, "optB86b-vdW": -0.44}, "r²SCAN mean Bader charges, e": {"Au": -3.81, "Al": 1.9}, "r²SCAN chemical potentials, in eV from the pure elements'": {"Au-rich": {"Au": 0.0, "Al": -0.73}, "Al-rich": {"Au": -1.45, "Al": 0.0}}}, "sites": {"on the Au site": {"solution energy, eV": {"against pure Au": {"r²SCAN": 4.3, "PBEsol": 4.27, "RPBE": 3.87, "optB86b-vdW": 4.03}, "Au-rich": {"r²SCAN": 4.3, "PBEsol": 4.27, "RPBE": 3.87, "optB86b-vdW": 4.03}, "Al-rich": {"r²SCAN": 2.84, "PBEsol": 2.91, "RPBE": 2.61, "optB86b-vdW": 2.71}}, "agreement": "r²SCAN, PBEsol, RPBE and optB86b-vdW put its value against pure Au from 3.87 to 4.30 eV, a spread of 10% of r²SCAN's value.", "in r²SCAN": {"guest's nearest atoms' distances, Å": {"Al": [2.65, 2.65, 2.65, 2.7, 2.75, 2.75, 2.75, 2.86]}, "guest's Bader charge, e": -1.76, "guest's Bader volume, Å³": 31.9, "guest's moment, μB": 0.0, "relaxation volume, Å³": 7.2, "those distances in the perfect crystal, Å": {"Al": [2.6, 2.6, 2.6, 2.6, 2.6, 2.6, 2.6, 2.6]}, "guest's distance from the site, Å": 0.62, "largest move of a host atom, Å": 0.72, "strain energy of the fixed cell, eV": 0.01, "atoms around the guest (x y z from it, Å)": "Al 1.17 -2.06 1.18; Al 1.17 1.18 -2.06; Al -2.06 1.18 1.17; Al 1.56 1.57 1.56; Al 1.14 -1.77 -1.77; Al -1.77 1.15 -1.76; Al -1.77 -1.76 1.15; Al -1.65 -1.65 -1.65"}}, "on the Al site": {"solution energy, eV": {"against pure Al": {"r²SCAN": 1.91, "PBEsol": 1.99, "RPBE": 1.93, "optB86b-vdW": 2.03}, "Au-rich": {"r²SCAN": 1.18, "PBEsol": 1.31, "RPBE": 1.3, "optB86b-vdW": 1.37}, "Al-rich": {"r²SCAN": 1.91, "PBEsol": 1.99, "RPBE": 1.93, "optB86b-vdW": 2.03}}, "agreement": "r²SCAN, PBEsol, RPBE and optB86b-vdW put its value against pure Al from 1.91 to 2.03 eV, a spread of 6% of r²SCAN's value.", "in r²SCAN": {"guest's nearest atoms' distances, Å": {"Au": [2.63, 2.63, 2.63, 2.63], "Al": [3.02, 3.02, 3.02, 3.02, 3.02, 3.02]}, "guest's Bader charge, e": 1.39, "guest's Bader volume, Å³": 16.3, "guest's moment, μB": 0.0, "relaxation volume, Å³": 4.7, "those distances in the perfect crystal, Å": {"Au": [2.6, 2.6, 2.6, 2.6], "Al": [3.01, 3.01, 3.01, 3.01, 3.01, 3.01]}, "guest's distance from the site, Å": 0.0, "largest move of a host atom, Å": 0.03, "strain energy of the fixed cell, eV": 0.0, "atoms around the guest (x y z from it, Å)": "Au 1.52 -1.52 -1.52; Au -1.52 1.52 -1.52; Au 1.52 1.52 1.52; Au -1.52 -1.52 1.52; Al 3.02 0.00 0.00; Al 0.00 -3.02 0.00; Al 0.00 0.00 -3.02; Al 0.00 3.02 0.00; Al -3.02 0.00 0.00; Al 0.00 0.00 3.02"}}}, "compared": {"Au-rich": {"lowest of these sites": {"r²SCAN": "Al site", "PBEsol": "Al site", "RPBE": "Al site", "optB86b-vdW": "Al site"}, "each route's highest saddle over the guest on its lowest site, eV": {"by Al vacancies": {"r²SCAN": 2.43, "PBEsol": 2.34, "RPBE": 1.89, "optB86b-vdW": 2.13}}}, "Al-rich": {"lowest of these sites": {"r²SCAN": "Al site", "PBEsol": "Al site", "RPBE": "Al site", "optB86b-vdW": "Al site"}, "each route's highest saddle over the guest on its lowest site, eV": {"by Al vacancies": {"r²SCAN": 3.16, "PBEsol": 3.02, "RPBE": 2.52, "optB86b-vdW": 2.79}}}}, "notes_on_the_results": {"doubts": ["The route by Al vacancies has doubts, which its own record lists."]}, "run_times": ["r²SCAN relaxation of the perfect supercell, in our DFT code (96 atoms): 43 s on 16 vCPUs (AMD EPYC).", "r²SCAN single points at the full cutoff, on the fine mesh with a search for lower electronic states, and on the coarse mesh, in our DFT code, 3 runs (96 atoms): 24 to 28 s each on one H100.", "single points in PBEsol, RPBE, optB86b-vdW, in our DFT code, 3 runs (96 atoms): 11 to 12 s each on one H100.", "relaxations of a reference crystal or molecule in each functional, in our DFT code, 8 runs (1 to 3 atoms): 5 to 14 s each on 8 vCPUs (AMD EPYC, Intel Xeon).", "a search for single sites' forms with the learned potential PET-MAD-S 1.6, which only proposes structures, 2 runs (96 atoms): 46 to 68 s each on 4 vCPUs (Intel Xeon).", "r²SCAN relaxations of one site, in our DFT code, 2 runs (96 atoms): 116 to 142 s each on 8 vCPUs (AMD EPYC 9755)."]}